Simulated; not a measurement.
{"formula": "Ta2PtGa3", "space_group": "P6_3/mmc", "property": "Bader charges", "method": {"name": "r²SCAN, with Bader's analysis of the density", "program": "our DFT code", "known_error": "In our tests on over 100 crystals, our DFT code's and VASP's mean charges of an element differed by 0.01 e in the median, and by about 0.3 e at most, in perchlorates, where our DFT code's match a calculation with all the electrons."}, "notes": ["A Bader charge is not an oxidation state: in a salt it's usually smaller, and in an alloy it also counts how the atoms share the space.", "Our own script averages the atoms' charges, and gives any maximum of the density on a bond between two like atoms of a non-metal or metalloid to those atoms.", "Electrons between the atoms, as in an electride, count as an atom's unless the density has a maximum there.", "The values leave out spin–orbit coupling."], "structure": {"cell": {"a": 5.141, "c": 8.042}, "sites": [["Ta", "4f", "1/3", "2/3", 0.073], ["Pt", "2a", 0, 0, 0], ["Ga", "6h", 0.8266, 0.6532, 0.25]], "relaxed_in": "r²SCAN", "starting_structure": "a calculated one from the Alexandria database"}, "values": {"mean_charges_e": {"Ta": 0.79, "Pt": -1.6, "Ga": 0.01}, "mean_basin_volumes_Å3": {"Ta": 16.4, "Pt": 20.3, "Ga": 13.0}}, "ground_state": {"method": "r²SCAN", "program": "our DFT code", "energy_above_hull_meV_per_atom": 55, "magnetic_order": "none"}, "run_times": {"this_property": ["Our DFT code, r²SCAN single point with Bader charges (12 atoms, 600 k-points): 33 s on 4 vCPUs (AMD EPYC)."]}}